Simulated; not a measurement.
{"formula": "RbGaCl4", "space_group": "Pnma", "property": "electric field gradients and quadrupole couplings", "method": {"name": "r²SCAN+rVV10", "program": "dft", "known_error": "In our tests on 74 crystals, 83 quadrupole couplings of various elements lay typically 10% from the measured ones, and within 25% four times in five, though small ones can be far off."}, "notes": ["The gradients are for atoms at rest. Vzz is the tensor's principal value of largest size. A coupling is the size of eQVzz/h, for the isotope's tabulated quadrupole moment Q (Stone, IAEA, INDC(NDS)-0833, 2021). A site's number counts its element's sites in the structure's order.", "The remaining notes are on the crystal's structure and ground state.", "The gap of a halide in r²SCAN+rVV10 is typically 25 to 35% too narrow, by our tests."], "structure": {"cell": {"a": 10.961, "b": 6.985, "c": 9.237}, "sites": [["Rb", "4c", 0.1835, 0.25, 0.181], ["Ga", "4c", 0.0696, 0.25, 0.6892], ["Cl", "4c", 0.2321, 0.25, 0.5541], ["Cl", "4c", 0.4012, 0.25, 0.9349], ["Cl", "8d", 0.077, -0.0008, 0.8298]], "relaxed_in": "r²SCAN+rVV10", "starting_structure": "a measured one from the Crystallography Open Database"}, "values": {"sites": {"Rb": {"Vzz_1e21_V_per_m2": -2.36, "asymmetry": 0.13, "isotope": "87Rb", "quadrupole_coupling_size_MHz": 7.62, "highest_NQR_line_MHz": 3.82}, "Ga": {"Vzz_1e21_V_per_m2": -0.81, "asymmetry": 0.48, "isotope": "69Ga", "quadrupole_coupling_size_MHz": 3.35, "highest_NQR_line_MHz": 1.74}, "Cl1": {"Vzz_1e21_V_per_m2": 16.6, "asymmetry": 0.02, "Vzz_axis": "towards a neighbouring Ga", "isotope": "35Cl", "quadrupole_coupling_size_MHz": 32.8, "highest_NQR_line_MHz": 16.4}, "Cl2": {"Vzz_1e21_V_per_m2": 17.5, "asymmetry": 0.01, "Vzz_axis": "towards a neighbouring Ga", "isotope": "35Cl", "quadrupole_coupling_size_MHz": 34.6, "highest_NQR_line_MHz": 17.3}, "Cl3": {"Vzz_1e21_V_per_m2": 16.0, "asymmetry": 0.05, "Vzz_axis": "towards a neighbouring Ga", "isotope": "35Cl", "quadrupole_coupling_size_MHz": 31.5, "highest_NQR_line_MHz": 15.8}}}, "ground_state": {"method": "r²SCAN+rVV10", "program": "dft", "energy_above_hull_meV_per_atom": 0, "magnetic_order": "none"}, "notes_on_the_results": {"notes": ["By Löwdin's projections, Cl1's p orbital along the axis of Vzz holds 1.63 electrons, and the two across it 1.92 each on average; Cl2's p orbital along the axis of Vzz holds 1.63 electrons, and the two across it 1.92 each on average; Cl3's p orbital along the axis of Vzz holds 1.64 electrons, and the two across it 1.92 each on average. These counts move charge from anions to cations, so they compare only between sites with like neighbours, and to about 0.03 electron. In our tests such counts followed large changes of a gradient, but not always those of about 10%."]}, "run_times": {"this_property": ["r²SCAN+rVV10 single point with electric field gradients (24 atoms, 60 k-points): 15 s on 16 vCPUs (AMD EPYC).", "r²SCAN+rVV10 single point (24 atoms, 60 k-points): 21 s on 16 vCPUs (AMD EPYC).", "Together these used 9.6 vCPU-minutes."]}}